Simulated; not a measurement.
{"formula": "Na3CrNp2S6", "space_group": "C2/m", "property": "band gap", "method": {"name": "HSE06, without phonons or spin–orbit coupling", "program": "dft", "known_error": "We have no test on such magnets, and in our tests on four magnetic dioxides of actinides HSE06 missed the measured gap by 0.3 eV on average."}, "notes": ["The least direct gap is taken within one spin.", "HSE06's band edges were sought on its k-mesh, at points where the ground state's bands lie at or near their edges, and where its own levels pointed to a narrower gap. So a place that symmetry doesn't fix is usually taken from those bands, and is only rough.", "HSE06 can open a false gap in a magnetic chalcogenide, pnictide or intermetallic compound of V, Cr, Fe, Co or Ni that is really a metal, or make a real gap far too wide: in one of our tests three times the measured one.", "HSE06 with spin–orbit coupling isn't set up here for magnets.", "Spin–orbit coupling, which is left out, splits a partly filled f shell, and may change this gap markedly.", "Coordinates of k are in the reciprocal axes of the conventional cell.", "The remaining notes are on the crystal's structure and ground state.", "A partly filled 5f shell has several states in r²SCAN, and a calculation can end in one that is up to 0.1 eV per atom above the lowest, with another gap and another ranking of the magnetic orders.", "The ground state's moments on neptunium are the spins alone, without the orbital moments that spin–orbit coupling brings. The real moments on neptunium, and their order, may be quite different, or they may vanish.", "r²SCAN puts the filled 5f levels of neptunium too high and the empty ones too low, so the real gap may be much wider than r²SCAN's.", "The ground state's two gaps alone don't show whether spin–orbit coupling has inverted the bands.", "r²SCAN can choose the wrong magnetic order, or give one to a crystal that really has none."], "caution": "The crystal's structure or ground state is in some doubt; see the notes after the results.", "values": {"band_gap_eV": 0.93, "gap_type": "indirect", "valence_top_at": "Γ", "conduction_bottom_at": "near k = (0.71, 0.02, −0.26)", "least_direct_gap_eV": 1.17, "least_direct_gap_at": "near k = (0.65, 0, −0.19)", "band_gap_with_spin_orbit_eV": null}, "structure": {"cell": {"a": 6.865, "b": 11.73, "c": 6.982, "beta": 108.8}, "sites": [["Na", "2a", 0, 0, 0], ["Na", "4g", 0, 0.3368, 0], ["Cr", "2d", 0, 0.5, 0.5], ["Np", "4h", 0, 0.1701, 0.5], ["S", "4i", 0.2704, 0, 0.716], ["S", "8j", 0.2297, 0.3472, 0.7249]], "relaxed_in": "r²SCAN", "starting_structure": "a calculated one from the Alexandria database"}, "ground_state": {"method": "r²SCAN", "program": "dft", "energy_above_hull_meV_per_atom": 55, "band_gap_eV": 0.21, "band_gap_with_spin_orbit_eV": 0.07, "magnetic_order": "ferromagnetic", "kind_of_order_is_decided_in_this_method": false}, "notes_on_the_results": {"notes": ["Both edges belong to the majority spin.", "The remaining notes are on the crystal's structure and ground state.", "The magnetic order is undecided, since an order that lay near or below parallel spins in rougher runs has no final run on this structure."]}, "run_times": {"this_property": ["HSE06 single point with band energies, 2 runs (12 atoms, 3×3×3 k-mesh, bands at 14 k-points, spin-polarised): 7.4 to 25 min each on 16 vCPUs (Intel Xeon).", "PBEsol+U single point, 6 runs (12 atoms, 18 k-points, spin-polarised): 19 s to 2.8 min each on 4 vCPUs (Intel Xeon), summing to 4.9 min.", "PBEsol+U search for the lowest filling of the orbitals (12 atoms, 18 k-points, spin-polarised, light settings): 5.9 min on 4 vCPUs (Intel Xeon).", "Together these used 9.5 vCPU-hours."]}}